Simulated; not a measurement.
{"formula": "Na2Mg(SeO4)2·2H2O", "space_group": "P-1", "property": "band gap under pressure", "method": {"name": "r²SCAN, from cells of slightly less and more volume with the shape and atoms relaxed, at 0 K", "program": "dft", "known_error": "In our tests of r²SCAN on nine mostly stiff crystals without moments, the gap's dE/d ln V was on average 1.0 eV from the measured one and its dE/dP 7 meV per GPa, though a soft crystal's error per GPa can be many times that."}, "notes": ["The remaining notes are on the crystal's structure and ground state.", "The gap in r²SCAN is typically 20 to 30% too narrow, by our tests."], "values": {"gap_slope_with_pressure_meV_per_GPa": 48.4, "gap_slope_with_log_volume_eV": -2.15, "least_direct_gap_slope_with_log_volume_eV": -2.21, "hydrostatic_bulk_modulus_GPa": 44.5}, "structure": {"cell": {"a": 5.533, "b": 5.918, "c": 7.191, "alpha": 108.45, "beta": 98.67, "gamma": 107.39}, "sites": [["Na", "2i", 0.3405, 0.7171, 0.2521], ["Mg", "1a", 0, 0, 0], ["H", "2i", 0.079, 0.1545, 0.7002], ["H", "2i", 0.1419, 0.1202, 0.3901], ["Se", "2i", 0.3331, 0.6662, 0.7594], ["O", "2i", 0.068, 0.9588, 0.2703], ["O", "2i", 0.0912, 0.6678, 0.8705], ["O", "2i", 0.2846, 0.3643, 0.6274], ["O", "2i", 0.3501, 0.8319, 0.6163], ["O", "2i", 0.3919, 0.2301, 0.058]], "relaxed_in": "r²SCAN", "starting_structure": "a calculated one from the Open Quantum Materials Database"}, "ground_state": {"method": "r²SCAN", "program": "dft", "energy_above_hull_meV_per_atom": 0, "band_gap_eV": 4.6, "magnetic_order": "none"}, "notes_on_the_results": {"notes": ["With 2% less and more volume (steps of 0.02 in ln V), and the shape and atoms relaxed, the pressure changes by +0.94 and −0.84 GPa, which is a bulk modulus of 44.5 GPa. Each 1% of volume changes a by 0.30%, b by 0.26% and c by 0.48%, and the angles too.", "The r²SCAN gap changes by +42 meV when squeezed and by −44 meV when stretched, so dE/d ln V is −2.15 eV and dE/dP is 48.4 meV per GPa.", "The least direct gap changes by +44 meV when squeezed and by −45 meV when stretched, so its dE/d ln V is −2.21 eV and its dE/dP is 49.8 meV per GPa."]}, "run_times": {"this_property": ["r²SCAN relaxation in a fixed cell, 11 runs (19 atoms, 210 k-points): from 18 s (2 steps) to 49 s (6 steps) on 16 vCPUs (AMD EPYC), summing to 5.5 min.", "r²SCAN single point with band energies, 3 runs (19 atoms, bands at 93 k-points): from 9 s (60 k-points) to 10 s (48 k-points) on 16 vCPUs (AMD EPYC), summing to 29 s.", "Together these used 96 vCPU-minutes."]}}